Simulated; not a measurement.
{"formula": "C18H10O3S3", "space_group": "P-1", "property": "relaxed structure and formation energy", "method": {"name": "r²SCAN+rVV10", "program": "dft", "known_error": "On molecular and organic crystals with hydrogen in our tests, none with a Hubbard U, it put 14 formation energies 0.1 eV per atom below their measured enthalpies, and made volumes 5% too small, on average. Its competing phases and elements may have used any of our builds. Put on one zero, their energies agreed within 0.13 meV per atom in nine of ten, but about one magnetic run in fifty ended in another state."}, "notes": ["The hull is built from a list of measured and predicted phases of these elements, in the same method. Most of those were relaxed by a learned potential and then loosely by DFT, which in a few left the potential's cell as it was.", "The formation energy leaves out zero-point energy, which matters with so much hydrogen.", "The cohesive energy is relative to free atoms, and not to free molecules.", "An organic compound can lie far above the hull and still keep, since its bonds change only over high barriers.", "The groups are judged by their atoms' distances, and leave out bonds to metals.", "A label such as C1 counts that element's sites, in the structure's order.", "The formation energy is relative to graphite, H₂ molecules, O₂ molecules and orthorhombic S₈.", "Our list of phases has no other structure of this formula, so none was compared."], "caution": "Some of these results are doubtful; see the notes after them.", "structure": {"cell": {"a": 7.606, "b": 8.731, "c": 12.273, "alpha": 96.46, "beta": 96.08, "gamma": 112.85}, "sites": [["C", "2i", 0.0047, 0.1551, 0.2526], ["C", "2i", 0.1069, 0.3311, 0.4387], ["C", "2i", 0.1353, 0.3993, 0.5551], ["C", "2i", 0.1414, 0.3182, 0.2511], ["C", "2i", 0.1701, 0.645, 0.1576], ["C", "2i", 0.2072, 0.7775, 0.096], ["C", "2i", 0.201, 0.4161, 0.3588], ["C", "2i", 0.2084, 0.3627, 0.1446], ["C", "2i", 0.2218, 0.5203, 0.111], ["C", "2i", 0.2691, 0.1648, 0.8026], ["C", "2i", 0.2863, 0.752, 0.0036], ["C", "2i", 0.2868, 0.5735, 0.59], ["C", "2i", 0.3299, 0.649, 0.7012], ["C", "2i", 0.3646, 0.5811, 0.3953], ["C", "2i", 0.3922, 0.661, 0.5127], ["C", "2i", 0.4263, 0.1006, 0.3425], ["C", "2i", 0.4733, 0.8108, 0.7348], ["C", "2i", 0.4658, 0.1761, 0.453], ["H", "2i", 0.1055, 0.6396, 0.2325], ["H", "2i", 0.1728, 0.8855, 0.1158], ["H", "2i", 0.1964, 0.2051, 0.7375], ["H", "2i", 0.2505, 0.5779, 0.7602], ["H", "2i", 0.3245, 0.8335, 0.9422], ["H", "2i", 0.3156, -0.0263, 0.3165], ["H", "2i", 0.3415, 0.2692, 0.8713], ["H", "2i", 0.3753, 0.1243, 0.7708], ["H", "2i", 0.3866, 0.1111, 0.5142], ["H", "2i", 0.5107, 0.8682, 0.8216], ["O", "2i", 0.0381, 0.3195, 0.6203], ["O", "2i", 0.2412, 0.2589, 0.0828], ["O", "2i", 0.4801, 0.6446, 0.3344], ["S", "2i", 0.0517, 0.8719, 0.6164], ["S", "2i", 0.0976, 0.0025, 0.8612], ["S", "2i", 0.3136, 0.5673, 0.9901]], "relaxed_in": "r²SCAN+rVV10", "before_relaxation": {"source": "a measured one from the Crystallography Open Database", "space_group": "P-1", "cell": {"a": 8.245, "b": 8.504, "c": 12.515, "alpha": 97.9, "beta": 92.64, "gamma": 113.01}, "sites": [["C", "2i", 0.0012, 0.1525, 0.2546], ["C", "2i", 0.1048, 0.3252, 0.4377], ["C", "2i", 0.136, 0.3939, 0.5536], ["C", "2i", 0.1408, 0.3097, 0.2531], ["C", "2i", 0.1536, 0.6354, 0.1608], ["C", "2i", 0.1927, 0.7696, 0.0981], ["C", "2i", 0.1999, 0.408, 0.3594], ["C", "2i", 0.2146, 0.3553, 0.1489], ["C", "2i", 0.2199, 0.5127, 0.1139], ["C", "2i", 0.2782, 0.1621, 0.8043], ["C", "2i", 0.2776, 0.7489, 0.0107], ["C", "2i", 0.285, 0.5658, 0.5866], ["C", "2i", 0.326, 0.6419, 0.6957], ["C", "2i", 0.357, 0.5715, 0.3926], ["C", "2i", 0.39, 0.6515, 0.5095], ["C", "2i", 0.4343, 0.1141, 0.3482], ["C", "2i", 0.4653, 0.8005, 0.7272], ["C", "2i", 0.4713, 0.1886, 0.4574], ["H", "2i", 0.0943, 0.6282, 0.2225], ["H", "2i", 0.1626, 0.8639, 0.1155], ["H", "2i", 0.2265, 0.2038, 0.7503], ["H", "2i", 0.2591, 0.5853, 0.7474], ["H", "2i", 0.3112, 0.8268, 0.9624], ["H", "2i", 0.3415, 0.0062, 0.3261], ["H", "2i", 0.3467, 0.2568, 0.861], ["H", "2i", 0.3537, 0.1118, 0.7716], ["H", "2i", 0.4028, 0.1309, 0.5082], ["H", "2i", 0.4919, 0.8504, 0.8002], ["O", "2i", 0.0429, 0.3144, 0.6182], ["O", "2i", 0.2616, 0.2539, 0.093], ["O", "2i", 0.4597, 0.635, 0.329], ["S", "2i", 0.0575, 0.8736, 0.6165], ["S", "2i", 0.1067, 0.0022, 0.8598], ["S", "2i", 0.3159, 0.5679, 0.9988]]}}, "values": {"formation_energy_eV_per_atom": -0.081, "energy_above_hull_meV_per_atom": 240, "cohesive_energy_eV_per_atom": 5.37, "band_gap_eV": 1.24, "gap_is_direct": false, "least_direct_gap_eV": 1.33, "density_g_per_cm3": 1.67, "volume_Å3_per_atom": 10.83, "magnetic_order": "none", "covalent_groups_of_non_metals_per_formula_unit": {"C18H10O3S3": 1}, "dimensions_of_bonding": 0, "is_polar": false, "nearest_neighbours_Å": {"C–H": 1.08, "C–O": 1.22, "C–C": 1.38, "C–S": 1.7}, "neighbours": {"C1": "1 C at 1.40 Å and 2 S at 1.72 and 1.73 Å", "C2 and C9": "2 C at 1.38 to 1.45 Å (126 to 131° apart) and 1 S at 1.72 to 1.73 Å", "C3, C8 and C14": "1 O at 1.22 to 1.23 Å and 2 C at 1.44 to 1.49 Å", "C4, C7, C12 and C15": "3 C at 1.39 to 1.49 Å", "C5, C6, C13, C16, C17 and C18": "1 H at 1.08 Å and 2 C at 1.38 to 1.41 Å (C–C–C 112 to 120°)", "C10": "3 H at 1.09 Å and 1 S at 1.79 Å", "C11": "1 H at 1.08 Å, 1 C at 1.38 Å and 1 S at 1.70 Å (C–C–S 112°)", "H1, H2, H3, H4, H5, H6, H7, H8, H9 and H10": "1 C at 1.08 to 1.09 Å", "O1, O2 and O3": "1 C at 1.22 to 1.23 Å", "S1, S2 and S3": "2 C at 1.70 to 1.79 Å (92 to 101° apart)"}, "lowest_mixture_of_other_formulas": [{"formula": "C", "share_of_atoms": 0.5}, {"formula": "H2O", "space_group": "R-3", "share_of_atoms": 0.265, "formation_energy_eV_per_atom": -1.067, "structure_is_from": "the Materials Project"}, {"formula": "CH4", "space_group": "I-43m", "share_of_atoms": 0.147, "formation_energy_eV_per_atom": -0.258, "structure_is_from": "the Materials Project"}, {"formula": "S", "share_of_atoms": 0.088}], "energy_above_that_mixture_meV_per_atom": 240}, "measured": ["Measured at an unlisted temperature: a = 8.245 Å, b = 8.504 Å, c = 12.515 Å, α = 97.90°, β = 92.64° and γ = 113.01° (Shukla et al., RSC Advances, 2013; COD 7239015). The relaxed volume is 7.4% smaller. In the measured cell, the relaxed fractional coordinates put every atom but H within 0.23 Å of its measured place, and every H within 0.30 Å. A measured place of H is often rough, above all where it was found with X-rays, which hardly see H and put it too near the atom that it is bonded to."], "notes_on_the_results": {"notes": ["DFT reaches this structure both by itself and after a learned potential has taken the relaxation's first steps. No distortion of lower symmetry was looked for, except any that an order of spins or orbitals brings, so the crystal may be unstable against one.", "Its volume ends 7% smaller and its cell's a ends 8% shorter than in the measured structure from which it began. The calculation leaves out thermal and zero-point expansion.", "The strongest bonds, judged by their lengths, form separate C₁₈H₁₀O₃S₃ groups, and the shortest contact between those is H–H at 2.12 Å. Between atoms other than H it is C–O at 2.84 Å.", "No moments survive from a start with parallel spins.", "The band gap is indirect, from the zone-boundary point k = (0, 0.5, 0) to the zone-boundary point k = (0, 0, 0.5). The least direct gap lies at the zone-boundary point k = (0, 0.5, 0). Here k is in the reciprocal axes of the conventional cell.", "In our tests on crystals of molecules, so narrow a gap in r²SCAN+rVV10 was typically 25 to 40% narrower than HSE06's, which may itself be too narrow."]}, "run_times": {"relaxation_and_ground_state": ["The learned potential PET-MAD, first guess at the structure, which DFT may not use (68 atoms): 53 s on 4 vCPUs (AMD EPYC).", "r²SCAN+rVV10 single point, 2 runs (68 atoms, 18 k-points, spin-polarised): 28 to 32 s each on 16 vCPUs (Intel Xeon).", "r²SCAN+rVV10 relaxation, 5 runs (68 atoms): from 17 s (18 k-points, 2 steps) to 2.1 min (18 k-points, 18 steps) on 16 vCPUs (Intel Xeon), summing to 4.2 min.", "r²SCAN+rVV10 single point with band energies, 2 runs (68 atoms, 18 k-points): 21 s (bands at 14 k-points) and 59 s (bands at 65 k-points) on 16 vCPUs (Intel Xeon).", "Together these used 1.8 vCPU-hours."]}}